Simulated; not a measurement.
{"formula": "Y6CoPt2", "space_group": "P2_1/c", "property": "orbital make-up of the electronic states", "method": {"name": "r²SCAN, with Löwdin's projections of the states", "program": "our DFT code", "known_error": "In our tests on 61 crystals, our DFT code and VASP agreed within 0.05 eV on a centre and 1 point on a share nine times in ten, but another choice of orbitals often changes a share by 10 to 60% of itself, and typically moves a centre by 0.1 eV, or by 0.3 for an early metal's d and 0.7 for a metal's p."}, "notes": ["Our DFT code projects the states on free atoms' orbitals, made orthogonal by Löwdin's method, and our own script averages over energy, so counts and shares are approximate.", "A shell's centre is the mean energy of the middle 80% of its filled states, over all its element's atoms, and its marks are the means around their 10% and 90% points. Its count includes its share of the bonds, so a formally empty shell has one too.", "Energies are from the Fermi level, and states are counted down to −12 eV, or −17 for Y 4d. A shell may have gaps between its marks, so its centre is a mean and needn't be a level. Weight in a distant band can pull a mark far out, and the centre too.", "Densities of states are of both spins, and are converged to about 5%, except beside narrow peaks and in dips. Those at the Fermi level are averaged over about 0.1 eV, so beside a steep edge they take in its tail.", "The rest of the states lies in shells that aren't named, such as most elements' outer s, or in no orbital, as between the atoms. Most metals' empty p shells aren't projected on, so their neighbours' counts and shares take in part of that weight.", "The d shell of Y is wide enough to take in part of the neighbours' states, so its weight in the filled states and at the Fermi level can be too high.", "These states are calculated without spin–orbit coupling, which would split Pt 5d.", "The remaining notes are on the crystal's structure and ground state.", "r²SCAN puts the magnetic metals Cr, Fe and Co too low in energy beside many of their compounds, so one that has been made can seem unstable, most of all where that element is among its competing phases."], "structure": {"cell": {"a": 6.578, "b": 7.27, "c": 11.666, "beta": 123.08}, "sites": [["Y", "4e", 0.1106, 0.1818, 0.4357], ["Y", "4e", 0.2608, 0.6733, 0.4301], ["Y", "4e", 0.3941, 0.0379, 0.2502], ["Co", "2a", 0, 0, 0], ["Pt", "4e", 0.1939, 0.1147, 0.7417]], "relaxed_in": "r²SCAN", "starting_structure": "a calculated one from the Alexandria database"}, "values": {"filled_shells": {"Y 4d": {"electrons_per_atom": 2.0, "centre_eV": -1.91, "lower_mark_eV": -4.0, "upper_mark_eV": -0.2}, "Co 3d": {"electrons_per_atom": 8.0, "centre_eV": -1.79, "lower_mark_eV": -2.1, "upper_mark_eV": -1.3}, "Pt 5d": {"electrons_per_atom": 9.0, "centre_eV": -3.74, "lower_mark_eV": -4.1, "upper_mark_eV": -3.1}}, "states_at_the_fermi_level_per_eV_per_atom": 0.81, "mean_states_per_eV_per_atom_in_ranges_from_the_fermi_level": {"−1.5 to 0 eV": 0.63, "−0.3 to 0 eV": 0.79, "0 to 0.3 eV": 1.05, "0 to 1.5 eV": 1.12}, "shares_at_the_fermi_level_percent": {"Y 4d": 72, "Co 3d": 5, "Pt 5d": 3, "the rest": 20}, "states_at_the_fermi_level_per_eV_per_atom_of_its_element": {"Y 4d": 0.87, "Co 3d": 0.34, "Pt 5d": 0.11}}, "ground_state": {"method": "r²SCAN", "program": "our DFT code", "energy_above_hull_meV_per_atom": 63, "magnetic_order": "none"}, "notes_on_the_results": {"notes": ["Within 1.5 eV of the Fermi level the density of states, per eV and atom and averaged over about 0.1 eV, is highest (1.28) at +0.90 eV. Within 1.5 eV of the Fermi level it is lowest (0.41) at −0.85 eV."]}, "run_times": {"this_property": ["Our DFT code, r²SCAN single point with density of states (18 atoms, 120 k-points, 630-point k-mesh for the density of states): 80 s on 16 vCPUs (AMD EPYC)."]}}